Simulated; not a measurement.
{"material": "amorphous SiO₂/largely crystalline HfO₂ with an oxide layer of 50% Ba and 50% Nb", "family": "dipole layers between amorphous silica and largely crystalline hafnia", "design": {"dopant": "Ba", "codopant": "Nb", "share": 50}, "added_cations_1e14_per_cm2": {"Ba": 3.63, "Nb": 3.63}, "method": "Learned potentials made this structure. NEP89 quenched the two films, and PET-MAD relaxed them, and then, with every mass set to 25 u, melted the middle of the stack at 5000 K, held it at 3200 K for 4.5 ps, cooled it to 1400 K in 9 ps and then to 100 K, and relaxed it. r²SCAN at 500 eV (PAW, Γ point, dipole correction) then relaxed it for up to 12 steps, towards 0.12 eV/Å. Atoms tagged 0 stayed where the potentials put them, and those tagged 2 moved as one body. The undoped stacks' and crystalline oxides' values were calculated beforehand in the DFT code, with the same PAW files. A threshold shift is the vacuum step of a blank, which is the same stack with a layer of HfO₂, less this stack's.", "check_against_measurements": "This method missed its check: for six elements, differences between mean shifts were 0.32 V off, where 0.25 was allowed and predicting no change gives 0.44. That supports a large change's direction, and not its size. The other quantities are unchecked. No measured shift was compared for Ba. No measured shift was compared for Nb.", "limits": "There is no silicon channel, gate metal or fixed charge, and the layer was put at the interface by hand. The potentials have no explicit long-range electrostatics. PET-MAD's energies favour large dipoles more than r²SCAN's do, so it probably exaggerates differences between layers. The slab's free faces can set its gap. The melt's height is fixed by an assumed volume for each oxide, which the added thickness mostly repeats.", "note": "This is one small glass. Its step scatters from glass to glass by 0.6 to 1.2 V, depending on the layer, so only the mean of many is a prediction. A state's shares are as the DFT code divides it among the atoms, and another division would give other shares.", "zero_of_the_shifts": "The blank only adds HfO₂ to HfO₂, which should shift nothing, yet its vacuum step lies 0.26 ± 0.05 V from that of the stack with no layer, for an unknown cause. So the zero of these shifts is unsure by about that much, and those from the blank were mostly more negative than the measured ones.", "threshold_shift_of_all_cells_V": {"mean": -0.804, "standard_error": 0.074, "cells": 128, "mean_from_the_stack_with_no_layer": -0.539}, "r2SCAN": {"vacuum_step_hafnia_less_silica_eV": -2.134, "slab_gap_eV": 2.483, "highest_filled_state_shares": {"O": 0.95, "Si": 0.04, "Hf": 0.0, "Ba": 0.01, "Nb": 0.0}, "lowest_empty_state_shares": {"O": 0.33, "Si": 0.0, "Hf": 0.07, "Ba": 0.0, "Nb": 0.59}, "threshold_shift_V": 0.795, "largest_force_left_eV_per_angstrom": 0.095, "dopants": {"Ba": {"effective_coordination_number": 5.48, "oxygen_bond_angstrom": 2.698, "share_of_its_oxygens_on_Si": 0.61, "share_of_its_oxygens_on_Hf": 0.39}, "Nb": {"effective_coordination_number": 5.25, "oxygen_bond_angstrom": 1.955, "share_of_its_oxygens_on_Si": 0.25, "share_of_its_oxygens_on_Hf": 0.65}}, "Si_O_Si_bridges": 42, "oxygens_on_one_Si": 12, "O_O_bonds": 0}, "structure_from_the_learned_potentials": {"cell_angstrom": [10.5, 10.5, 30.0], "elements": "O Si O O O O Si O O O Si O O O Si O O Si O Si O Si O O O Si O Si Si O Si Si O O O O Si O O O O O Si O O O O O Si Si Si Si O O O O O O O O Si O O Si Si Si O O Si O Si O Hf O O O Hf Hf Hf O O O Hf Hf O O O Hf Hf O O Hf O O O O Hf O O Hf Hf Hf O O O O O O Hf O Hf O O O O O Hf O Hf Hf O Hf O Hf O O O O O O Hf O Hf O O O O O Hf Hf O O O O O O O Ba Nb O O O Nb Nb Nb O O O O O Ba O O Ba Ba O", "tags": "1010111101100101101110101000101111011100001000010010101001000001011011002222222111221221121211111221122211222111212121212121212122112212121112111111111111111111111111", "positions_angstrom": [[4.831, 1.896, 12.863], [9.276, 6.598, 8.929], [10.042, 9.425, 10.592], [2.996, 5.014, 5.212], [6.873, 2.42, 11.32], [10.012, 9.674, 14.881], [5.69, 6.475, 16.01], [9.458, 0.388, 12.7], [1.563, 6.036, 6.943], [4.737, 6.848, 12.143], [9.321, 0.301, 11.055], [9.256, 2.443, 7.497], [2.486, 1.594, 8.936], [7.502, 9.803, 14.194], [8.118, 1.306, 7.386], [7.704, 0.065, 10.877], [3.304, 4.626, 11.611], [5.619, 5.34, 8.483], [5.098, 1.002, 10.143], [3.52, 0.656, 9.89], [6.529, 7.566, 15.101], [3.418, 9.474, 7.466], [1.664, 4.991, 13.728], [8.483, 7.932, 8.411], [0.881, 7.42, 11.86], [4.455, 5.193, 5.915], [5.246, 6.572, 5.553], [1.819, 4.564, 6.28], [10.009, 7.97, 11.363], [4.248, 5.209, 7.573], [3.315, 1.339, 12.84], [10.36, 3.235, 10.269], [4.106, 6.772, 16.071], [9.04, 4.05, 10.526], [0.328, 7.123, 8.876], [3.576, 9.603, 17.091], [9.021, 9.595, 13.645], [0.86, 3.692, 11.482], [0.644, 3.569, 8.784], [4.739, 2.2, 7.629], [10.146, 8.079, 6.501], [4.772, 8.794, 6.89], [6.421, 9.2, 15.233], [6.522, 4.073, 7.964], [7.016, 1.912, 6.352], [3.622, 9.763, 9.069], [6.17, 6.789, 8.011], [9.031, 8.241, 12.718], [5.922, 2.996, 6.873], [5.887, 7.631, 6.638], [6.699, 1.195, 10.266], [8.675, 8.676, 6.985], [2.928, 0.614, 11.413], [8.685, 10.321, 7.034], [10.05, 1.591, 10.412], [0.257, 4.085, 6.176], [2.465, 3.141, 6.801], [9.054, 6.819, 10.563], [2.119, 8.528, 7.319], [7.323, 1.287, 8.8], [10.026, 3.853, 7.63], [3.101, 0.407, 6.733], [5.366, 3.873, 5.613], [4.75, 5.402, 11.565], [0.922, 7.451, 7.382], [6.108, 2.858, 12.676], [2.362, 2.611, 13.166], [9.201, 5.213, 8.03], [2.071, 4.055, 12.455], [5.345, 5.27, 10.046], [3.167, 1.871, 7.481], [7.318, 8.254, 6.147], [9.729, 2.275, 23.258], [8.374, 9.279, 24.719], [3.123, 5.775, 24.729], [8.374, 5.774, 24.72], [9.742, 5.774, 23.252], [7.072, 4.022, 24.358], [9.742, 9.276, 23.25], [4.255, 5.812, 21.104], [3.782, 1.906, 17.826], [4.3, 9.147, 21.196], [1.827, 7.524, 24.359], [7.079, 7.525, 24.35], [9.043, 2.374, 20.559], [8.315, 0.539, 22.768], [5.924, 2.277, 24.787], [0.275, 9.972, 19.403], [8.396, 7.584, 20.612], [3.066, 4.017, 22.778], [5.297, 1.848, 15.797], [1.819, 0.527, 24.366], [5.06, 0.505, 19.557], [3.802, 7.184, 18.857], [8.765, 10.477, 18.816], [9.817, 5.556, 15.246], [5.424, 5.747, 19.068], [0.672, 2.275, 24.788], [5.594, 4.022, 22.974], [8.849, 2.167, 18.514], [1.814, 2.388, 17.871], [4.49, 5.775, 23.256], [0.346, 4.022, 22.975], [5.934, 5.78, 24.778], [2.092, 1.239, 16.121], [6.878, 8.578, 19.881], [3.078, 7.527, 22.774], [5.593, 0.529, 22.974], [4.477, 2.276, 23.265], [6.854, 9.522, 16.784], [3.295, 0.331, 20.646], [4.022, 4.21, 19.104], [5.935, 9.274, 24.78], [6.146, 5.028, 15.377], [5.604, 7.527, 22.962], [9.087, 4.26, 18.841], [7.072, 0.528, 24.357], [6.853, 1.64, 18.353], [4.489, 9.277, 23.258], [2.601, 7.778, 17.194], [3.115, 2.278, 24.747], [3.03, 7.588, 20.706], [8.316, 4.016, 22.77], [8.107, 4.166, 20.712], [0.682, 5.778, 24.782], [9.519, 7.206, 19.02], [3.123, 9.278, 24.73], [3.853, 2.347, 20.933], [0.346, 0.529, 22.975], [3.064, 0.539, 22.779], [2.842, 4.272, 20.69], [9.507, 5.691, 21.136], [1.821, 4.022, 24.365], [8.366, 2.277, 24.737], [1.673, 6.018, 20.571], [0.356, 7.526, 22.965], [5.959, 3.91, 17.741], [8.329, 7.527, 22.765], [6.775, 10.084, 18.678], [0.163, 5.544, 19.227], [7.014, 5.907, 20.258], [0.682, 9.272, 24.781], [4.971, 9.736, 14.905], [6.301, 3.344, 20.364], [1.865, 9.205, 20.54], [0.01, 1.5, 17.739], [8.29, 2.773, 16.472], [2.883, 8.124, 13.143], [5.218, 2.482, 19.098], [5.752, 4.43, 12.45], [1.354, 3.74, 19.4], [1.606, 7.328, 15.45], [6.571, 3.231, 15.966], [3.803, 0.541, 15.943], [1.074, 5.453, 15.533], [9.689, 9.132, 21.037], [6.299, 6.601, 17.515], [1.726, 0.962, 19.525], [0.995, 8.894, 17.95], [3.017, 0.309, 14.023], [8.414, 5.286, 12.6], [1.326, 3.77, 16.402], [7.076, 2.907, 13.98], [9.306, 7.909, 16.562], [10.435, 1.777, 14.869], [1.222, 6.127, 17.59]]}, "structure_after_r2SCAN": {"cell_angstrom": [10.5, 10.5, 30.0], "elements": "O Si O O O O Si O O O Si O O O Si O O Si O Si O Si O O O Si O Si Si O Si Si O O O O Si O O O O O Si O O O O O Si Si Si Si O O O O O O O O Si O O Si Si Si O O Si O Si O Hf O O O Hf Hf Hf O O O Hf Hf O O O Hf Hf O O Hf O O O O Hf O O Hf Hf Hf O O O O O O Hf O Hf O O O O O Hf O Hf Hf O Hf O Hf O O O O O O Hf O Hf O O O O O Hf Hf O O O O O O O Ba Nb O O O Nb Nb Nb O O O O O Ba O O Ba Ba O", "tags": "1010111101100101101110101000101111011100001000010010101001000001011011002222222111221221121211111221122211222111212121212121212122112212121112111111111111111111111111", "positions_angstrom": [[4.925, 1.773, 12.842], [9.276, 6.598, 8.929], [10.125, 9.304, 10.631], [2.996, 5.014, 5.212], [7.014, 2.217, 11.325], [9.972, 9.484, 14.848], [5.793, 6.05, 15.95], [9.371, 0.238, 12.68], [1.563, 6.036, 6.943], [4.76, 6.623, 12.247], [9.325, 0.163, 11.022], [9.256, 2.443, 7.497], [2.486, 1.594, 8.936], [7.445, 9.505, 14.14], [8.118, 1.306, 7.386], [7.728, -0.14, 10.75], [3.452, 4.332, 11.629], [5.619, 5.34, 8.483], [5.118, 0.966, 10.136], [3.532, 0.649, 9.884], [6.675, 7.132, 15.053], [3.418, 9.474, 7.466], [1.753, 4.77, 13.678], [8.483, 7.932, 8.411], [0.877, 7.191, 11.855], [4.455, 5.193, 5.915], [5.246, 6.572, 5.553], [1.819, 4.564, 6.28], [10.044, 7.832, 11.354], [4.248, 5.209, 7.573], [3.433, 1.166, 12.853], [10.419, 3.108, 10.265], [4.214, 6.386, 15.974], [9.154, 3.963, 10.637], [0.328, 7.123, 8.876], [3.704, 9.168, 17.131], [8.978, 9.421, 13.611], [1.027, 3.399, 11.43], [0.644, 3.569, 8.784], [4.739, 2.2, 7.629], [10.146, 8.079, 6.501], [4.772, 8.794, 6.89], [6.472, 8.76, 15.191], [6.522, 4.073, 7.964], [7.016, 1.912, 6.352], [3.622, 9.763, 9.069], [6.17, 6.789, 8.011], [9.054, 8.074, 12.696], [5.922, 2.996, 6.873], [5.887, 7.631, 6.638], [6.728, 1.052, 10.245], [8.675, 8.676, 6.985], [2.962, 0.557, 11.404], [8.685, 10.321, 7.034], [10.038, 1.464, 10.371], [0.257, 4.085, 6.176], [2.465, 3.141, 6.801], [9.037, 6.742, 10.546], [2.119, 8.528, 7.319], [7.323, 1.287, 8.8], [10.026, 3.853, 7.63], [3.101, 0.407, 6.733], [5.366, 3.873, 5.613], [4.836, 5.215, 11.591], [0.922, 7.451, 7.382], [6.235, 2.686, 12.644], [2.451, 2.396, 13.251], [9.201, 5.213, 8.03], [2.184, 3.8, 12.445], [5.362, 5.235, 10.046], [3.167, 1.871, 7.481], [7.318, 8.254, 6.147], [9.909, 1.711, 23.182], [8.554, 8.715, 24.643], [3.303, 5.211, 24.653], [8.553, 5.21, 24.644], [9.921, 5.21, 23.176], [7.252, 3.458, 24.282], [9.921, 8.712, 23.174], [4.422, 5.24, 21.028], [3.972, 1.4, 17.703], [4.48, 8.593, 21.125], [2.007, 6.96, 24.283], [7.258, 6.961, 24.274], [9.151, 1.862, 20.477], [8.495, -0.025, 22.692], [6.104, 1.713, 24.711], [0.441, 9.478, 19.356], [8.557, 7.061, 20.53], [3.245, 3.453, 22.702], [5.481, 1.375, 15.711], [1.999, -0.037, 24.29], [5.212, -0.015, 19.488], [3.955, 6.622, 18.79], [8.959, 9.996, 18.703], [9.968, 5.131, 15.293], [5.586, 5.149, 18.992], [0.851, 1.711, 24.712], [5.774, 3.458, 22.898], [9.001, 1.704, 18.418], [1.989, 1.94, 17.801], [4.669, 5.211, 23.18], [0.525, 3.458, 22.899], [6.113, 5.216, 24.702], [2.194, 0.716, 16.108], [7.082, 8.129, 19.843], [3.258, 6.963, 22.698], [5.773, -0.035, 22.898], [4.657, 1.712, 23.189], [6.94, 9.079, 16.731], [3.461, -0.231, 20.564], [4.079, 3.652, 19.002], [6.114, 8.71, 24.704], [6.19, 4.593, 15.338], [5.784, 6.963, 22.886], [9.231, 3.769, 18.778], [7.252, -0.036, 24.281], [7.001, 1.166, 18.345], [4.668, 8.713, 23.182], [2.777, 7.342, 17.172], [3.295, 1.714, 24.671], [3.219, 7.035, 20.631], [8.496, 3.452, 22.694], [8.262, 3.666, 20.638], [0.862, 5.214, 24.706], [9.672, 6.695, 18.936], [3.303, 8.714, 24.654], [4.024, 1.803, 20.848], [0.525, -0.035, 22.899], [3.244, -0.025, 22.703], [2.964, 3.736, 20.625], [9.682, 5.154, 21.066], [2.0, 3.458, 24.289], [8.546, 1.713, 24.662], [1.834, 5.494, 20.517], [0.536, 6.962, 22.889], [6.065, 3.426, 17.683], [8.509, 6.963, 22.689], [6.956, 9.61, 18.626], [0.322, 5.049, 19.163], [7.192, 5.428, 20.166], [0.861, 8.708, 24.705], [4.973, 9.198, 14.916], [6.396, 2.967, 20.257], [2.058, 8.651, 20.423], [0.177, 1.126, 17.641], [8.404, 2.329, 16.425], [2.893, 7.886, 13.161], [5.341, 1.966, 19.055], [5.919, 4.262, 12.404], [1.452, 3.214, 19.376], [1.684, 6.968, 15.469], [6.692, 2.796, 15.883], [3.938, 0.104, 15.943], [1.23, 5.072, 15.535], [9.876, 8.599, 20.974], [6.371, 6.126, 17.47], [1.905, 0.453, 19.448], [1.112, 8.442, 17.877], [3.231, 0.054, 13.971], [8.506, 5.202, 12.648], [1.58, 3.358, 16.345], [7.217, 2.643, 13.934], [9.49, 7.584, 16.488], [10.58, 1.5, 14.821], [1.432, 5.657, 17.576]]}, "run_times": ["melt and quench of 2 cells with the learned potential PET-MAD, 64 runs (166 atoms): 2,887 to 5,037 s each on 4 vCPUs (AMD EPYC, Intel Xeon).", "r²SCAN relaxation, 128 runs (166 atoms): 111 to 1,310 s each on 16 vCPUs (AMD EPYC, Intel Xeon).", "HSE06 single point, 4 runs (166 atoms): 377 to 458 s each on 16 vCPUs (AMD EPYC)."]}